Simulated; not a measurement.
{"material": "amorphous Ti₇₄Nb₂₀Si₆ oxide", "nominal_atomic_percent": {"Nb": 6.45, "O": 67.74, "Si": 1.94, "Ti": 23.87}, "how_its_cells_were_made": "The learned potential PET-MAD-S 1.6 cooled 6 melts of about 98 atoms (starting temperature 2700 to 3200 K) at 59 to 71 K/ps, with its pressure corrected to DFT's, to 45% of their starting temperature, and then to 300 K in a few ps. VASP, in r²SCAN+rVV10 without spin, then relaxed each glass's atoms and volume at 0 K. Springs kept the hot anions from pairing. So fast a quench leaves more disorder than a real glass has, and the composition may really crystallise or unmix.", "cell": "Number 2 of 6. One cell's values scatter about the glass's.", "atoms_in_the_cell": {"Nb": 6, "O": 65, "Si": 2, "Ti": 23}, "structure": {"method": "A learned potential's quench, last relaxed in r²SCAN+rVV10 by our DFT code.", "cubic_cell_side_angstrom": 10.509, "positions_angstrom": {"Nb": [[2.43, 0.34, 1.1], [3.93, 3.99, 4.1], [5.52, 10.3, 6.3], [5.21, 6.86, 5.05], [8.04, 3.53, 3.09], [1.24, 4.27, 8.72]], "O": [[8.61, 6.07, 7.87], [6.19, 10.33, 8.28], [4.9, 3.9, 0.6], [4.75, 9.14, 10.25], [9.9, 3.24, 5.97], [4.71, 8.4, 5.92], [3.83, 0.12, 6.96], [10.13, 4.38, 9.82], [10.07, 1.46, 9.95], [6.92, 5.02, 9.52], [3.01, 4.79, 2.33], [3.98, 7.69, 3.18], [7.37, 8.04, 8.98], [6.26, 6.22, 6.42], [5.59, 0.02, 4.4], [9.35, 9.67, 4.45], [0.78, 6.69, 9.17], [8.38, 10.21, 9.81], [3.27, 6.91, 0.2], [1.04, 10.44, 7.44], [4.19, 2.54, 2.91], [3.76, 10.41, 2.52], [0.19, 5.2, 7.15], [5.77, 6.77, 1.24], [8.19, 4.64, 4.62], [5.18, 5.41, 3.45], [5.02, 6.89, 8.73], [7.32, 9.17, 6.25], [2.36, 3.99, 10.18], [9.12, 0.46, 1.88], [2.91, 8.46, 8.54], [7.69, 5.08, 2.01], [6.82, 1.88, 9.99], [10.43, 8.84, 0.04], [1.35, 7.57, 3.58], [5.12, 3.6, 5.51], [7.65, 8.65, 1.42], [2.44, 9.46, 5.09], [9.08, 7.2, 3.21], [9.47, 2.29, 3.57], [9.11, 0.7, 7.45], [9.66, 8.76, 8.15], [1.07, 2.63, 7.89], [0.63, 1.37, 4.99], [0.57, 6.27, 1.33], [1.36, 7.53, 6.62], [6.25, 0.32, 1.4], [4.03, 1.28, 0.22], [1.2, 10.41, 2.78], [8.63, 3.1, 1.12], [9.26, 7.02, 5.81], [2.24, 3.42, 4.69], [8.68, 6.59, 0.46], [2.18, 8.86, 1.28], [2.6, 5.1, 7.64], [10.2, 4.44, 2.67], [7.45, 3.82, 7.01], [6.69, 2.34, 3.21], [6.73, 7.55, 3.94], [5.17, 3.23, 8.12], [3.48, 5.86, 5.2], [1.87, 2.08, 1.55], [6.31, 1.53, 6.35], [1.71, 0.06, 9.9], [0.6, 5.27, 4.76]], "Si": [[6.03, 3.06, 6.75], [4.03, 7.85, 9.54]], "Ti": [[10.22, 7.08, 7.68], [7.94, 9.78, 7.93], [4.21, 6.37, 1.96], [2.53, 8.99, 3.38], [6.74, 6.41, 8.34], [7.38, 6.98, 2.11], [5.34, 0.92, 2.87], [5.52, 0.3, 10.24], [10.1, 0.44, 3.43], [1.32, 7.51, 0.26], [3.22, 3.34, 1.14], [0.09, 1.53, 6.71], [0.16, 6.32, 3.23], [8.83, 4.84, 6.35], [8.39, 8.17, 4.81], [8.56, 8.36, 10.45], [0.03, 10.35, 9.24], [0.37, 3.37, 4.37], [1.85, 5.85, 6.16], [5.99, 3.52, 9.73], [8.55, 1.36, 0.41], [9.45, 4.88, 0.87], [2.42, 9.35, 6.94]]}}, "density": {"method": "The volume that VASP's r²SCAN+rVV10 gave after the learned potential's quench.", "known_error": "It was 4% from the measured density (root mean square) in 45 oxide glasses and dense films.", "g_per_cm3": 3.94}, "thermal_conductivity": {"method": "Calculated by the harmonic theory of Allen and Feldman, in r²SCAN+rVV10 without spin, by our plane-wave PAW DFT code. That relaxed the cell's atoms again at its volume, to 0.003 eV/Å, and found its force constants by perturbation theory, at 500 eV and Γ. They were interpolated to 4×4×4 wavevectors, with the long-ranged forces of the Born charges. A mode's diffusivity sums its couplings to the others by the heat flux, and we gave that sum's delta function a Gaussian's standard deviation of 1.3 meV, which is four spacings of the lower half of the modes. The modes have Bose–Einstein statistics, and the structure is frozen at every temperature. Anharmonicity, the long free paths of sound waves, any electrons' heat and a film's interfaces are left out.", "known_error": "It usually reads low, and it failed its check on films. For about 55 bulk oxide glasses at room temperature, it gave a median 0.8 of the measured value, and 0.65 to 1.1 for eight in ten. About a quarter of those were measured as diffusivities, which we multiplied by our own heat capacities. For 19 oxide and nitride films the median was 0.8 too, but that range was 0.5 to 1.6, and it predicted the changes between one laboratory's films no better than assuming none. In–Zn and In–Ga–Zn oxides read 0.45 to 0.75, and no oxide of Hf or Zr could be checked. Other temperatures are nearly unchecked, and the cold values can be much lower still, as Si₃N₄'s was at 100 K.", "at_300_k_w_per_m_k": 1.08, "along_x_y_and_z_at_300_k_w_per_m_k": [1.04, 1.1, 1.1], "by_temperature_w_per_m_k": {"100 K": 0.496, "150 K": 0.719, "200 K": 0.879, "250 K": 0.995, "300 K": 1.08, "400 K": 1.19, "500 K": 1.25, "600 K": 1.29}}, "dielectric_response": {"method": "Perturbation theory in r²SCAN+rVV10 by our DFT code, on a shifted 2×2×2 mesh, with the ions' part from the harmonic modes at Γ. One soft mode can dominate that part in a cell.", "known_error": "These weren't themselves checked against measurements. In 356 oxide cells both constants were a median 2% above those of a method in VASP, whose static constant erred by about 25% against measured oxides. That one was 1.6 to 1.8 times too high for five of nine films with much La or Zr, and only 0.4 to 0.6 of the four highest measured constants, those of Nb₂O₅, SrTa₂O₆, LaLuO₃ and a bismuth borate.", "electronic_dielectric_constant": 5.19, "static_dielectric_constant": 24.5, "mean_born_charges_e": {"Nb": 6.49, "O": -2.63, "Si": 4.46, "Ti": 5.34}}, "run_times": ["r²SCAN+rVV10 relaxation, perturbation theory with a field and Allen–Feldman sums in our DFT code (96 atoms): 370 s on 16 vCPUs (AMD EPYC)."]}